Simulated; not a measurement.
{"formula": "HgMnTe2", "space_group": "R3m", "property": "lattice thermal conductivity", "of": {"temperature_K": 600}, "method": {"name": "the phonons' Boltzmann equation with three-phonon, four-phonon and isotope scattering but none by electrons or spins, and wave-like tunnelling between branches, on forces from r²SCAN+rVV10", "program": "The DFT code, phono3py 4.13 and FourPhonon 1.3, with our own scripts for the force constants", "known_error": "In our tests near 300 K, some in PBEsol, crystals that were too anharmonic for this method or had imaginary modes came out at 0.3 to 4 times the measured value."}, "notes": ["The crystal is taken as perfectly ordered, and any mixing of its elements on one kind of site, as in a solid solution, would usually lower the conductivity, and greatly if their masses differ widely.", "The forces are those of the ferromagnetic state that was calculated, at 0 K. Heat that the spins carry is left out, and so is their scattering of phonons. That scattering would lower the lattice's part, above all where the spins are disordered. In r²SCAN+rVV10 the crystal has no gap, or one of under 0.1 eV. Heat that electrons carry, which is most of a good metal's, is left out, and so is their scattering of phonons. In our test, InAs, InSb and black phosphorus, whose calculated gaps are under 0.1 eV, came within 13% of their measured conductivities. Cu, TiC and θ-TaN came within 15% of the lattice's part in published calculations that have that scattering, but W was 4 times as high. Al was about 2 to 3.5 times as high as published even without it. TiN, HfN, TaC and NbC, which were checked for their high values, were 4 to 9 times as high as published lattice parts.", "An element's sites are numbered in the order in which the structure lists them.", "The supercells' electrons are smeared by 0.2 eV, which weakens any anomaly that comes from the Fermi surface.", "Wavevectors q are in the reciprocal axes of the conventional cell.", "The values leave out spin–orbit coupling.", "The remaining notes are on the crystal's structure and ground state.", "r²SCAN+rVV10 can give a metal moments that are too large, or that the real one lacks, and can choose the wrong order."], "caution": "Some of these results are doubtful; see the notes after them.", "values": {"conductivity_W_per_m_K": null}, "structure": {"cell": {"a": 3.9, "c": 24.53}, "sites": [["Hg", "3a", 0, 0, 0], ["Mn", "3a", 0, 0, 0.1683], ["Te", "3a", 0, 0, 0.5636], ["Te", "3a", 0, 0, 0.7722]], "relaxed_in": "r²SCAN+rVV10", "starting_structure": "a calculated one from the Alexandria database"}, "ground_state": {"method": "r²SCAN+rVV10", "program": "dft", "energy_above_hull_meV_per_atom": 103, "magnetic_order": "ferromagnetic"}, "notes_on_the_results": {"notes": ["The conductivity isn't settled, since in displacements as large as thermal motion's at 600 K the cubic forces are 37.3% of the harmonic ones, and we trust force constants of the lattice at rest only up to 30%. The fitted force constants give no imaginary phonon.", "Its phonons' widths are on average 23.6% of their frequencies, counting none as over 100%, where we trust this perturbation theory only up to 8%. Without four-phonon scattering, whose calculated rates are unsure once they are so high, the mean width would be 8.6%. The solution itself came to 0.24 W/(m K), as a mean over directions. That and the figures below may be far off, and count as no values. In our tests, crystals that were too anharmonic mostly came out at 0.4 to 0.9 times their measured conductivities, but CuI at 4 times. The force constants were fitted to the forces in 150 randomly displaced supercells, without the long-range forces of Born charges, which need a gap.", "By direction, the solution came to 0.30 W/(m K) in the plane of a and b, and 0.13 along c.", "The heat capacity is 1.53 MJ/(m³ K). In displacements as large as classical thermal motion's, the cubic forces are 37% of the harmonic ones. The strongest bonds set that figure, which says little of a loosely held atom. Over all the modes, most of which carry little heat, the phonons' widths are on average 23.6% of their frequencies, and would be 8.6% without four-phonon scattering. Four-phonon collisions make 47% of the scattering of those that carry the heat.", "Half of the heat is carried by phonons below 60 cm⁻¹, and nine tenths below 103, in a spectrum that reaches 228 and whose widest gap runs from 115 to 193. Half is carried by free paths of over 0.71 nm, in modes that hold 8.2% of the heat capacity. Half is carried by phonons that are faster than 1.1 km/s, and half by those that live longer than 0.61 ps. These medians follow whichever modes still carry the heat, so more scattering can raise them. Those figures are of the mean over directions. In the worst one, half of the heat is carried by modes that hold 3.0% of the heat capacity, and the carriers' velocities have a median component that way of 0.50 km/s, and their lifetimes a median of 0.69 ps. In the best, those are 5.0%, 0.91 km/s and 0.61 ps.", "By frequency, in steps of 25 cm⁻¹ from zero, the shares of the heat are 18, 20, 35, 16, 5, 0, 0, 1 and 6%. By branch, counted from the lowest at each wavevector, the first 6 carry 7, 6, 12, 14, 25 and 14%, and the other 6 together 21%.", "These are the 8 modes with the largest shares of the heat on this mesh of 3,969 wavevectors, each with its number of equivalent wavevectors, its frequency, speed and lifetime, and their joint share: branch 3 at q = (1/21, 0, 0), ×6, 12 cm⁻¹, 2.2 km/s, 3.5 ps, 1.3%; branch 3 at q = (0, 0, 1/3), ×2, 8 cm⁻¹, 1.8 km/s, 10 ps, 1.0%; branch 2 at q = (1/21, 0, 0), ×6, 6 cm⁻¹, 1.2 km/s, 6.8 ps, 0.8%; branch 3 at q = (1/21, 0, 1/3), ×6, 14 cm⁻¹, 2.1 km/s, 2.3 ps, 0.7%; branch 1 at q = (1/21, 0, 0), ×6, 4 cm⁻¹, 0.93 km/s, 8.3 ps, 0.6%; branch 3 at q = (0, 1/21, 1/3), ×6, 14 cm⁻¹, 1.9 km/s, 2.1 ps, 0.6%; branch 2 at q = (0, 1/21, 1/3), ×6, 7 cm⁻¹, 1.1 km/s, 6.0 ps, 0.5%; branch 2 at q = (1/21, 1/21, 1/3), ×12, 11 cm⁻¹, 1.0 km/s, 4.0 ps, 0.5%. The modes nearest Γ also stand for the longer waves that the mesh misses, so their shares, and those of the lowest frequencies, depend on the mesh. The four-phonon rates are sampled at random, so the lifetime and share of a mode that is scattered mostly that way can be far off.", "It would be 71% higher without four-phonon scattering, the same with one isotope of each element, and 2% lower by relaxation times, which treat every collision as resisting the flow. Tunnelling between modes gives 45% of it, or 0.11 W/(m K), which is left out of the shares of the heat above. In grains of 100 nm, whose walls scatter every phonon, it is 0.24 W/(m K), or 100% as much. That includes 0.11 W/(m K) of tunnelling, which was calculated again with the walls' scattering added to the modes' widths. Of the heat in those grains, tunnelling aside, half is carried below 61 cm⁻¹ and nine tenths below 103, and the lowest three branches carry 25%. With tunnelling, the conductivity within such a grain is 0.30 W/(m K) along a, 0.30 along b and 0.13 along c. Tunnelling isn't calculated again for the mean values without four-phonon scattering and with one isotope of each element, but is held at 0.11 W/(m K).", "By the fitted force constants, the lowest optical mode at Γ is 24 cm⁻¹, moving the atoms mostly perpendicular to c, with 61% of its kinetic energy on Hg and 33% on Te (17% on Te2 and 16% on Te1); and the lowest mode of the waves that double the cell, at q = (0, 0, 3/2), is 12 cm⁻¹, moving the atoms mostly perpendicular to c, with 62% of its kinetic energy on Te (32% on Te1 and 30% on Te2), 25% on Hg and 13% on Mn. Under 40 cm⁻¹ the fit can be off by tens of cm⁻¹, and can hide a weak instability. A mode can be low because its atoms are heavy, so these shares needn't show which atom is held most loosely.", "At 600 K its phonons are strongly damped. Heat then also shifts their frequencies, which is left out, and can change the value by a third or more.", "A separate calculation of its harmonic spectrum, by frozen waves, found no imaginary mode at its own wavevectors.", "The remaining notes are on the crystal's structure and ground state.", "The crystal's relaxation moved far from the starting structure.", "The crystal's strongest bonds, judged by their lengths, formed layers before its relaxation, and now form a three-dimensional network.", "Another structure of this formula, one built by analogy with a form of CdMnTe₂, in space group R3m too but with its atoms arranged differently, lies 80 meV per atom below the crystal."]}, "run_times": {"this_property": ["Drawing of randomly displaced supercells: 1 s on 4 vCPUs (AMD EPYC).", "r²SCAN+rVV10 single point, 154 runs (spin-polarised): from 20 s (16 atoms, 48 k-points) to 3.5 min (32 atoms, 32 k-points) on 16 vCPUs (Intel Xeon), summing to 2.7 h.", "phono3py and FourPhonon, phonon Boltzmann transport with three-phonon scattering and randomly sampled four-phonon processes, after a fit of force constants to given forces (4 atoms, 3,969 three-phonon q-points): 4.8 min on 16 vCPUs (AMD EPYC).", "Together these used 45 vCPU-hours."]}}